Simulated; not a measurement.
{"series": "Core levels after adsorption of the β-diketones on bare monoclinic HfO₂(-111)", "what_changes": "the end groups", "about": "These values are gathered from the members' own records, and the series may have further members that aren't given here. A pair of members is compared in the methods that have both. The methods disagree on it if two put it in opposite orders, each by more than any stated margin, and it's otherwise too close to tell if one is within that margin. Signs are counted likewise. A percentage is null where the mean size is within the margin. Agreement between methods doesn't show that they're right.", "quantities": [{"quantity": "O 1s binding energy from the clean face's vacuum level, in eV", "methods_and_checks": ["Plane-wave PAW DFT in VASP 6.6.1, as the difference of total energies with and without a core hole, corrected on a surface for the hole's periodic images. Each functional takes the same structure, which r²SCAN+rVV10 in our DFT code relaxed, mostly from a learned potential's proposal. Each element's binding energies are tied to one measured line, so the functionals' agreement on their size shows little, and it's their changes between members that test them. The runs have a frozen core, and on our test molecules r²SCAN's 2p shifts of Al, Si, P and S were on average 6 to 7% larger than all-electron PySCF's, by up to 0.6 eV, and some metals' were off by as large a share or more. A small shift whose initial- and final-state parts nearly cancel can be off by a larger one. A member with unlike atoms of an element gives the sort that its note names. Unless the quantity names an element, that atom can be of another element from one member to the next, as the one that binds comes first. Outside metals each face has its own zero, its vacuum level, so a change of binding energy between faces includes that of their potentials, and spectra wouldn't show it as it stands. Members can differ in their site and coverage, and their own records have the known errors."], "members": [{"member": "Hacac", "note": "1s of O in Hacac, bonded to C, and to Hf of the surface; its sort is unchecked against measurements", "r²SCAN": 536.63, "HSE06": 536.59, "PBEsol": 536.73}, {"member": "Hhfac", "note": "1s of O in Hhfac, bonded to C, and to Hf of the surface; its sort is unchecked against measurements", "r²SCAN": 536.86, "HSE06": 536.79, "PBEsol": 536.9}], "agreement": {"margin": 0.1, "all methods": {"on_each_member's_sign": {"agree": 2, "disagree": 0}, "on_each_pair's_order": {"agree": 1, "disagree": 0}}, "HSE06 against r²SCAN": {"on_each_member's_sign": {"agree": 2, "disagree": 0}, "on_each_pair's_order": {"agree": 1, "disagree": 0}, "mean_difference": -0.055, "mean_absolute_difference_as_percent_of_the_mean_size": 0.0, "mean_absolute_difference_in_changes_between_members_as_percent_of_their_mean_size": 13.0}, "PBEsol against r²SCAN": {"on_each_member's_sign": {"agree": 2, "disagree": 0}, "on_each_pair's_order": {"agree": 1, "disagree": 0}, "mean_difference": 0.07, "mean_absolute_difference_as_percent_of_the_mean_size": 0.0, "mean_absolute_difference_in_changes_between_members_as_percent_of_their_mean_size": 26.1}}}, {"quantity": "shift of the named atom's line from the free molecule's, in eV", "methods_and_checks": ["Plane-wave PAW DFT in VASP 6.6.1, as the difference of total energies with and without a core hole, corrected on a surface for the hole's periodic images. Each functional takes the same structure, which r²SCAN+rVV10 in our DFT code relaxed, mostly from a learned potential's proposal. Each element's binding energies are tied to one measured line, so the functionals' agreement on their size shows little, and it's their changes between members that test them. The runs have a frozen core, and on our test molecules r²SCAN's 2p shifts of Al, Si, P and S were on average 6 to 7% larger than all-electron PySCF's, by up to 0.6 eV, and some metals' were off by as large a share or more. A small shift whose initial- and final-state parts nearly cancel can be off by a larger one. A member with unlike atoms of an element gives the sort that its note names. Unless the quantity names an element, that atom can be of another element from one member to the next, as the one that binds comes first. Outside metals each face has its own zero, its vacuum level, so a change of binding energy between faces includes that of their potentials, and spectra wouldn't show it as it stands. Members can differ in their site and coverage, and their own records have the known errors."], "members": [{"member": "Hacac", "note": "1s of O in Hacac, bonded to C, and to Hf of the surface; counted from free Hacac's O bonded to C; its sort is unchecked against measurements", "r²SCAN": -0.58, "HSE06": -0.6, "PBEsol": -0.6}, {"member": "Hhfac", "note": "1s of F in Hhfac, bonded to C, and to Hf of the surface; counted from free Hhfac's F bonded to C (the one at 694.41 eV in r²SCAN, 1.32 Å from its heavy neighbour); its sort is unchecked against measurements", "r²SCAN": -1.46, "HSE06": -1.5, "PBEsol": -1.51}], "agreement": {"margin": 0.1, "all methods": {"on_each_member's_sign": {"agree": 2, "disagree": 0}, "on_each_pair's_order": {"agree": 1, "disagree": 0}}, "HSE06 against r²SCAN": {"on_each_member's_sign": {"agree": 2, "disagree": 0}, "on_each_pair's_order": {"agree": 1, "disagree": 0}, "mean_difference": -0.03, "mean_absolute_difference_as_percent_of_the_mean_size": 2.9, "mean_absolute_difference_in_changes_between_members_as_percent_of_their_mean_size": 2.3}, "PBEsol against r²SCAN": {"on_each_member's_sign": {"agree": 2, "disagree": 0}, "on_each_pair's_order": {"agree": 1, "disagree": 0}, "mean_difference": -0.035, "mean_absolute_difference_as_percent_of_the_mean_size": 3.4, "mean_absolute_difference_in_changes_between_members_as_percent_of_their_mean_size": 3.4}}}, {"quantity": "C 1s binding energy from the clean face's vacuum level, in eV", "methods_and_checks": ["Plane-wave PAW DFT in VASP 6.6.1, as the difference of total energies with and without a core hole, corrected on a surface for the hole's periodic images. Each functional takes the same structure, which r²SCAN+rVV10 in our DFT code relaxed, mostly from a learned potential's proposal. Each element's binding energies are tied to one measured line, so the functionals' agreement on their size shows little, and it's their changes between members that test them. The runs have a frozen core, and on our test molecules r²SCAN's 2p shifts of Al, Si, P and S were on average 6 to 7% larger than all-electron PySCF's, by up to 0.6 eV, and some metals' were off by as large a share or more. A small shift whose initial- and final-state parts nearly cancel can be off by a larger one. A member with unlike atoms of an element gives the sort that its note names. Unless the quantity names an element, that atom can be of another element from one member to the next, as the one that binds comes first. Outside metals each face has its own zero, its vacuum level, so a change of binding energy between faces includes that of their potentials, and spectra wouldn't show it as it stands. Members can differ in their site and coverage, and their own records have the known errors."], "members": [{"member": "Hacac", "note": "1s of C in Hacac, bonded to H and 2 C, and to Hf of the surface; its sort is unchecked against measurements", "r²SCAN": 289.36, "HSE06": 289.43, "PBEsol": 289.48}, {"member": "Hhfac", "note": "1s of C in Hhfac, bonded to O and 2 C, and to O of the surface; its sort is unchecked against measurements", "r²SCAN": 294.23, "HSE06": 294.45, "PBEsol": 294.13}], "agreement": {"margin": 0.1, "all methods": {"on_each_member's_sign": {"agree": 2, "disagree": 0}, "on_each_pair's_order": {"agree": 1, "disagree": 0}}, "HSE06 against r²SCAN": {"on_each_member's_sign": {"agree": 2, "disagree": 0}, "on_each_pair's_order": {"agree": 1, "disagree": 0}, "mean_difference": 0.145, "mean_absolute_difference_as_percent_of_the_mean_size": 0.0, "mean_absolute_difference_in_changes_between_members_as_percent_of_their_mean_size": 3.1}, "PBEsol against r²SCAN": {"on_each_member's_sign": {"agree": 2, "disagree": 0}, "on_each_pair's_order": {"agree": 1, "disagree": 0}, "mean_difference": 0.01, "mean_absolute_difference_as_percent_of_the_mean_size": 0.0, "mean_absolute_difference_in_changes_between_members_as_percent_of_their_mean_size": 4.5}}}, {"quantity": "shift from the substrate's own line, of a surface atom that the species has changed, in eV", "methods_and_checks": ["Plane-wave PAW DFT in VASP 6.6.1, as the difference of total energies with and without a core hole, corrected on a surface for the hole's periodic images. Each functional takes the same structure, which r²SCAN+rVV10 in our DFT code relaxed, mostly from a learned potential's proposal. Each element's binding energies are tied to one measured line, so the functionals' agreement on their size shows little, and it's their changes between members that test them. The runs have a frozen core, and on our test molecules r²SCAN's 2p shifts of Al, Si, P and S were on average 6 to 7% larger than all-electron PySCF's, by up to 0.6 eV, and some metals' were off by as large a share or more. A small shift whose initial- and final-state parts nearly cancel can be off by a larger one. A member with unlike atoms of an element gives the sort that its note names. Unless the quantity names an element, that atom can be of another element from one member to the next, as the one that binds comes first. Outside metals each face has its own zero, its vacuum level, so a change of binding energy between faces includes that of their potentials, and spectra wouldn't show it as it stands. Members can differ in their site and coverage, and their own records have the known errors."], "members": [{"member": "Hacac", "note": "4f7/2 of surface Hf bonded to 6 O, and to O of the species; its sort is unchecked against measurements", "r²SCAN": 0.06, "HSE06": 0.09, "PBEsol": 0.04}, {"member": "Hhfac", "note": "4f7/2 of surface Hf bonded to 6 O, and to O of the species; its sort is unchecked against measurements", "r²SCAN": -0.06, "HSE06": -0.05, "PBEsol": -0.07}], "agreement": {"margin": 0.1, "all methods": {"on_each_member's_sign": {"agree": 0, "disagree": 0, "too_close_to_tell": 2}, "on_each_pair's_order": {"agree": 1, "disagree": 0}}, "HSE06 against r²SCAN": {"on_each_member's_sign": {"agree": 0, "disagree": 0, "too_close_to_tell": 2}, "on_each_pair's_order": {"agree": 1, "disagree": 0}, "mean_difference": 0.02, "mean_absolute_difference_as_percent_of_the_mean_size": null, "mean_absolute_difference_in_changes_between_members_as_percent_of_their_mean_size": 16.7}, "PBEsol against r²SCAN": {"on_each_member's_sign": {"agree": 0, "disagree": 0, "too_close_to_tell": 2}, "on_each_pair's_order": {"agree": 1, "disagree": 0}, "mean_difference": -0.015, "mean_absolute_difference_as_percent_of_the_mean_size": null, "mean_absolute_difference_in_changes_between_members_as_percent_of_their_mean_size": 8.3}}}]}